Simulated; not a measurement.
{"formula": "HfNi5", "space_group": "Cmmm", "property": "magnetocrystalline anisotropy and orbital moments", "method": {"name": "r²SCAN with spin–orbit coupling, in the projected form, by second variation, summed by tetrahedra", "program": "dft", "known_error": "On 20 ferromagnetic metals in our tests, given their measured structures and orders, it had the measured easy direction for 16 and the anisotropy constant within a factor of two for 10, but another order can reverse its sign. r²SCAN has no unique form for spins that can tilt. On 60 random magnets with small cells, in the DFT code but with smearing, older PAW data and coarser k-meshes, the spin–orbit part in its multicollinear form, which we trust less, differed from the projected form's by a median of 21%, and had the other sign for 6. In the projected form, second variation came within 10% of self-consistent runs for 56 of the 58 of those that had both."}, "notes": ["With so heavy an element, second variation can be a third off a self-consistent result.", "The anisotropy is for 0 K, and includes the dipolar energy. We haven't tested the orbital moments against measurements.", "An element's sites are numbered as they come in the structure."], "caution": "Some of these results are doubtful; see the notes after them.", "structure": {"cell": {"a": 3.633, "b": 10.793, "c": 3.651}, "sites": [["Hf", "2a", 0, 0, 0], ["Ni", "2c", 0.5, 0, 0.5], ["Ni", "4i", 0, 0.3285, 0], ["Ni", "4j", 0, 0.175, 0.5]], "relaxed_in": "r²SCAN", "starting_structure": "a calculated one from the Alexandria database"}, "values": {"anisotropy_constant_MJ_per_m3": 0.074, "anisotropy_energy_meV_per_magnetic_atom": 0.0083, "easy_axis": "a", "hard_axis": "b", "direction_is_clear_of_the_k_point_error": false, "spin_magnetisation_T": 0.21, "orbital_moments_μB": {"spins along a": {"Hf": -0.004, "Ni1": 0.01, "Ni2": 0.033, "Ni3": 0.017}, "spins along c": {"Hf": -0.006, "Ni1": 0.009, "Ni2": 0.024, "Ni3": 0.02}}}, "ground_state": {"method": "r²SCAN", "program": "dft", "energy_above_hull_meV_per_atom": 82, "magnetic_order": "ferromagnetic", "kind_of_order_is_decided_in_this_method": false}, "notes_on_the_results": {"notes": ["Spin–orbit coupling is added to the collinear state by second variation. In r²SCAN the spin moments within atomic spheres are Hf −0.06, Ni1 0.14, Ni2 0.41, Ni3 0.30 μB.", "The easiest direction comes out as a. Spins along c cost 0.0083 meV per magnetic atom more, and along b, the hardest, 0.0222. The barrier between the first two is K = 0.074 MJ/m³, to within about 0.057 from the k-points and how they are summed. K is too near its error, so which direction is easier isn't settled.", "In meV per magnetic atom, the energy along c less that along a is made of +0.0047 from spin–orbit coupling in second variation with smearing, +0.0037 from removing the smearing and +0.0000 from the dipolar fields between the atoms (without a sample's shape). Half the change in each element's spin–orbit energy is Hf +0.0075, Ni −0.0016. That splits what two elements cause together equally between them, and would add up to the first part if second order were exact. The shares leave out what removing the smearing adds, so they are at best a rough guide to which element causes the anisotropy.", "Orbital moments are means over a site's atoms, projected on orthogonalised (Löwdin) atomic orbitals, in second variation, and positive where parallel to the atom's spin.", "The anisotropy field 2|K|/M would be 0.91 T and the hardness 1.48, but no field, magnetic hardness or energy product is given as a value, since K's sign isn't settled.", "The dipolar part is summed over the spin density of the run without spin–orbit coupling. It leaves out each atom's field on itself, taking an atom to be all the points that lie nearest to it.", "In its projected form, r²SCAN sees the spin density only along the direction that is being tested, so a tilt of the spins away from that direction has no exchange field.", "The finest k-mesh has 4,608 points. The directions' energies are summed on it by tetrahedra, which have no smearing but converge more slowly with the k-mesh. The density, the spin and orbital moments and the elements' shares have a Gaussian smearing of 0.1 eV. The PAW data and the cutoff, of 528 eV, are the defaults of the DFT code.", "The remaining notes are on the crystal's structure and ground state.", "Another structure of this formula, one from the Materials Project in space group F-43m, lies 63 meV per atom below the crystal.", "The magnetic order is undecided, since the lowest states are too close to rank with confidence. DFT often gives a metal weak moments that the real one lacks, so this one's may not be real."]}, "run_times": {"this_property": ["r²SCAN single point (6 atoms, 576 k-points, spin-polarised): 40 s on 4 vCPUs (Intel Xeon).", "NumPy and SciPy, dipolar sum over the spin density: 4 s on 4 vCPUs (Intel Xeon).", "r²SCAN single point with force-theorem magnetic anisotropy, continued from the converged state (6 atoms, 576 k-points, 4,608-point k-mesh for the non-self-consistent bands, spin-polarised): 5.5 min on 4 vCPUs (Intel Xeon).", "Together these used 25 vCPU-minutes."]}}